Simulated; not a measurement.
{"formula": "HfZrNi2Sn2", "space_group": "Pm", "property": "band gap", "method": {"name": "HSE06, without phonons or spin–orbit coupling, but for the values that name the coupling", "program": "dft", "known_error": "In our tests on eight compounds of Cr, Fe, Co or Ni without moments, HSE06's gap was always wider than the measured one, by 0.5 to 2.3 eV, about as much as it lay above plain r²SCAN's."}, "notes": ["The change that spin–orbit coupling makes to the gap is from HSE06 made self-consistent with it.", "Coordinates of k are in the reciprocal axes of the conventional cell."], "structure": {"cell": {"a": 8.62, "b": 4.31, "c": 12.93, "beta": 109.47}, "sites": [["Hf", "1a", 0, 0, 0], ["Hf", "1a", 0.2501, 0, 0.5], ["Hf", "1a", 0.5, 0, 0.9996], ["Hf", "1b", 0.125, 0.5, 0.75], ["Zr", "1a", 0.7498, 0, 0.4998], ["Zr", "1b", 0.375, 0.5, 0.2497], ["Zr", "1b", 0.6251, 0.5, 0.7498], ["Zr", "1b", 0.875, 0.5, 0.25], ["Ni", "1a", 0.0639, 0, 0.6256], ["Ni", "1a", 0.3117, 0, 0.1236], ["Ni", "1a", 0.5614, 0, 0.6247], ["Ni", "1a", 0.8121, 0, 0.1237], ["Ni", "1b", 0.1877, 0.5, 0.3757], ["Ni", "1b", 0.4367, 0.5, 0.8753], ["Ni", "1b", 0.6876, 0.5, 0.3749], ["Ni", "1b", 0.9388, 0.5, 0.8754], ["Sn", "1a", 0.125, 0, 0.2499], ["Sn", "1a", 0.374, 0, 0.7502], ["Sn", "1a", 0.6244, 0, 0.2489], ["Sn", "1a", 0.8766, 0, 0.7506], ["Sn", "1b", 0.0017, 0.5, 0.5009], ["Sn", "1b", 0.2497, 0.5, 0.9992], ["Sn", "1b", 0.4988, 0.5, 0.4999], ["Sn", "1b", 0.7498, 0.5, 0.9996]], "relaxed_in": "r²SCAN", "starting_structure": "a calculated one from the Open Quantum Materials Database"}, "values": {"band_gap_eV": 0.52, "gap_type": "direct", "valence_top_at": "Γ", "conduction_bottom_at": "Γ", "least_direct_gap_eV": 0.52, "band_gap_with_spin_orbit_eV": 0.49, "least_direct_gap_with_spin_orbit_eV": 0.49}, "ground_state": {"method": "r²SCAN", "program": "dft", "energy_above_hull_meV_per_atom": 0, "band_gap_eV": 0.56, "band_gap_with_spin_orbit_eV": 0.53, "magnetic_order": "none"}, "notes_on_the_results": {"notes": ["The conduction bands are as low at the zone-boundary point k = (0, 0.5, 0.5), to within 0.01 eV."]}, "run_times": {"this_property": ["HSE06 single point with band energies (24 atoms, 50 k-points, bands at 4 k-points): 83 s on 32 vCPUs (AMD EPYC).", "HSE06 single point with band energies (24 atoms, 12 k-points, bands at 1 k-point): 39 s on 16 vCPUs (AMD EPYC).", "HSE06+SOC single point with band energies (24 atoms, 12 k-points, bands at 1 k-point): 4.7 min on 32 vCPUs (AMD EPYC).", "Together these used 3.4 vCPU-hours."]}}